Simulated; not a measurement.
{"formula": "MnPaNSe2", "space_group": "P4/nmm", "property": "magnetic ground state among collinear orders", "method": {"name": "r²SCAN", "program": "dft", "known_error": "On metals of V to Ni other than oxides and halides in our tests, it told rightly whether a magnet has a net moment or is an antiferromagnet in 82 of 96, made strong magnets' net moments 14% too large on average, and gave moments to 13 of 22 that have no magnetic order. Its competing phases and elements may have used any of our builds. Put on one zero, their energies agreed within 0.13 meV per atom in nine of ten, but about one magnetic run in fifty ended in another state."}, "notes": ["The moments are spins alone, and a site's is that within a sphere whose radius is about 0.4 of its atom's shortest bond.", "The values with spin–orbit coupling rest on a further run, with no atom moved and the spins started along c. All the others leave it out.", "Few compounds of Pa have been made, so a missing competing phase is likelier than usual.", "Plain r²SCAN's moments in the antiferromagnetic metals that we tested were about right where the measured ones are large, but 1 to 2 μB too high where those are about 2 μB or less. Plain r²SCAN also gives moments, small or large, to many metals that have no magnetic order.", "DFT can miss strong correlation in the 5f bands of protactinium, so the real states at the Fermi level may be quite different."], "caution": "Some of these results are doubtful; see the notes after them.", "values": {"magnetic_order": "antiferromagnetic", "kind_of_order_is_decided_in_this_method": true, "net_moment_μB_per_formula_unit": 0.0, "site_moments_μB": {"Mn": [4.35, -4.35], "Pa": [0.05, -0.05]}, "with_spin_orbit": {"sizes_of_spin_moments_μB": {"Mn": 4.35}}, "without_it_on_the_same_k_points": {"sizes_of_spin_moments_μB": {"Mn": 4.35}}, "list_of_orders": [{"order": "the ground state's order (spins opposed in all of the Mn–Mn pairs at 3.74 Å, none at 5.41 Å and none at 11.04 Å)", "energy_meV_per_magnetic_atom": -12.1}, {"order": "spins opposed in all of the Mn–Mn pairs at 3.74 Å, none at 5.41 Å and all at 11.04 Å", "energy_meV_per_magnetic_atom": -11.4}, {"order": "spins opposed in half of the Mn–Mn pairs at 3.74 Å, none at 5.41 Å and half at 11.04 Å", "energy_meV_per_magnetic_atom": -11.0}, {"order": "parallel spins", "energy_meV_per_magnetic_atom": 0}, {"order": "spins opposed in half of the Mn–Mn pairs at 3.74 Å, all at 5.41 Å and half at 11.04 Å", "energy_meV_per_magnetic_atom": 7.8}]}, "structure": {"origin_choice": 2, "cell": {"a": 3.823, "c": 13.249}, "sites": [["Mn", "2c", 0.25, 0.25, 0.4069], ["Pa", "2c", 0.25, 0.25, 0.9068], ["N", "2a", 0.75, 0.25, 0], ["Se", "2c", 0.25, 0.25, 0.2008], ["Se", "2c", 0.25, 0.25, 0.6055]], "relaxed_in": "r²SCAN", "starting_structure": "a calculated one from the Alexandria database"}, "ground_state": {"method": "r²SCAN", "program": "dft", "energy_above_hull_meV_per_atom": 30}, "notes_on_the_results": {"notes": ["By their coarse meshes of k-points, the list's energies can be several meV off.", "Spins are opposed in all of the Mn–Mn pairs at 3.66 Å and in none at 3.82 Å. The spins form (001) layers 2.5 to 10.8 Å apart, two up and two down. The pairs that Se bridges at over 140° are Mn–Se–Mn at 5.41 Å (173°), all parallel.", "This is the lowest state found from seven collinear starts. The list's distances and energies, per Mn, are from rougher runs with fewer k-points, on the structure relaxed from parallel spins. With the two compared states relaxed and with the full k-points, this state lies 17.3 meV per Mn below parallel spins. The list leaves out further states, from +2.0 up."]}}